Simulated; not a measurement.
{"formula": "Mn4P6ON12", "space_group": "I-43m", "property": "phonon spectrum", "method": {"name": "harmonic phonons by finite displacements in r²SCAN", "program": "The DFT code for the forces and phonopy 4.13 for the dynamical matrices, with our own scripts for the force constants, their interpolation and the sums", "known_error": "In our tests of r²SCAN on magnetic insulators, mostly with a U, the highest optical frequency at Γ, without any longitudinal shift, was typically 1% from the measured one and at worst 35% (17 crystals), and the entropy, which lacks the spins' part, up to 22% too low (4). Those tests had phonopy's usual interpolation, and not this one, which hasn't been tested against measurement. It's least sure for the softest sound waves, which it can make too stiff or too soft, and so for the displacements, above all in layers, chains or molecules."}, "notes": ["The force constants are from frozen waves at 4 distinct wavevectors, on a superlattice that is at least 14 Å across.", "Its magnetic state has less symmetry than its space group, as has any distortion that comes with it, which can split modes, and where it makes two kinds of one named point, the softer is listed.", "The LO–TO splitting is from Born charges and ε∞ found by perturbation theory with PBEsol+U, on the crystal as relaxed in PBEsol+U, with a U of 3.9 eV on Mn, so the longitudinal modes and the highest frequency are less sure than the rest.", "The optical frequencies at Γ are without the shift of the longitudinal modes.", "The sums over the modes are given whether or not the crystal survives to each temperature, and leave out anharmonicity, thermal expansion and the spins' part.", "An instability between the calculated wavevectors could be missed, as could a weak one to a uniform strain.", "The Debye temperature is that of a Debye spectrum with the same mean frequency, and can lie far from the usual one, which rests on the sound waves.", "The remaining notes are on the crystal's structure and ground state.", "r²SCAN can choose the wrong magnetic order, or give one to a crystal that really has none."], "caution": "The crystal's structure or ground state is in some doubt; see the notes after the results.", "values": {"has_imaginary_modes": false, "highest_frequency_cm-1": 1152, "optical_frequencies_at_gamma_cm-1": [131, 131, 131, 164, 165, 165, 168, 178, 189, 190, 190, 251, 257, 257, 259, 266, 266, 272, 290, 362, 364, 364, 387, 387, 396, 400, 401, 426, 435, 436, 436, 503, 503, 503, 559, 561, 561, 573, 574, 574, 651, 652, 714, 724, 724, 725, 758, 758, 846, 847, 847, 895, 896, 896, 978, 1026, 1027, 1027, 1035, 1035, 1035, 1113, 1115, 1132, 1132, 1133], "highest_longitudinal_frequency_at_gamma_cm-1": 1146, "frequencies_at_zone_boundary_cm-1": {"N": [90, 111, 122, 127, 142, 145, 151, 158, 165, 169, 173, 176, 195, 206, 225, 243, 243, 250, 275, 285, 303, 315, 325, 346, 380, 393, 394, 396, 396, 403, 431, 444, 449, 458, 477, 486, 507, 514, 537, 569, 572, 573, 601, 652, 670, 707, 714, 731, 757, 776, 798, 822, 848, 849, 855, 905, 931, 999, 1005, 1018, 1032, 1040, 1045, 1103, 1115, 1131, 1132, 1140, 1152], "H": [126, 127, 127, 140, 140, 141, 158, 158, 162, 171, 173, 188, 188, 190, 258, 258, 264, 266, 299, 300, 329, 329, 331, 345, 348, 348, 389, 389, 394, 396, 396, 399, 468, 469, 469, 469, 525, 526, 539, 540, 540, 604, 605, 605, 700, 702, 707, 788, 788, 788, 805, 805, 805, 863, 889, 891, 891, 1011, 1012, 1012, 1040, 1041, 1041, 1082, 1120, 1121, 1151, 1151, 1151]}, "dispersion_cm-1": {"(ζ, 0, 0)": {"ζ = 0": [0, 0, 0, 131, 131, 131, 164, 165, 166, 168, 178, 189, 190, 204, 251, 257, 257, 259, 266, 268, 272, 290, 362, 364, 364, 387, 396, 400, 401, 403, 426, 435, 436, 442, 503, 503, 503, 559, 561, 566, 573, 574, 604, 651, 652, 714, 724, 724, 725, 758, 759, 846, 847, 867, 895, 896, 912, 978, 1026, 1027, 1035, 1035, 1035, 1113, 1115, 1132, 1132, 1133, 1146], "ζ = 1/2*": [93, 95, 133, 138, 140, 143, 154, 159, 160, 164, 167, 190, 190, 195, 205, 256, 257, 263, 279, 292, 292, 315, 340, 350, 352, 388, 393, 397, 398, 406, 431, 442, 444, 461, 465, 467, 528, 539, 548, 550, 562, 592, 593, 623, 688, 707, 708, 753, 753, 773, 787, 827, 828, 861, 895, 897, 905, 993, 1017, 1017, 1038, 1040, 1040, 1096, 1115, 1132, 1141, 1141, 1148], "ζ = 1": [126, 127, 127, 140, 140, 141, 158, 158, 162, 171, 173, 188, 188, 190, 258, 258, 264, 266, 299, 300, 329, 329, 331, 345, 348, 348, 389, 389, 394, 396, 396, 399, 468, 469, 469, 469, 525, 526, 539, 540, 540, 604, 605, 605, 700, 702, 707, 788, 788, 788, 805, 805, 805, 863, 889, 891, 891, 1011, 1012, 1012, 1040, 1041, 1041, 1082, 1120, 1121, 1151, 1151, 1151]}, "(ζ, ζ, 0)": {"ζ = 0": [0, 0, 0, 131, 131, 131, 164, 165, 165, 168, 179, 189, 190, 203, 251, 257, 257, 259, 266, 267, 273, 290, 362, 364, 364, 387, 390, 400, 401, 408, 426, 435, 436, 441, 503, 503, 503, 560, 561, 567, 574, 574, 603, 651, 652, 714, 724, 724, 725, 758, 759, 847, 847, 867, 896, 896, 911, 978, 1026, 1027, 1035, 1035, 1035, 1113, 1115, 1132, 1132, 1133, 1145], "ζ = 1/4*": [56, 70, 117, 134, 135, 136, 155, 160, 162, 165, 170, 187, 189, 197, 223, 248, 254, 262, 275, 280, 281, 321, 335, 352, 377, 387, 390, 399, 404, 409, 412, 440, 447, 456, 481, 498, 500, 547, 549, 566, 566, 579, 601, 651, 663, 710, 718, 728, 739, 766, 776, 837, 843, 857, 881, 901, 922, 986, 1017, 1022, 1033, 1039, 1041, 1107, 1115, 1132, 1135, 1136, 1147], "ζ = 1/2": [93, 113, 122, 128, 142, 145, 155, 159, 159, 161, 171, 176, 199, 208, 226, 241, 242, 253, 279, 281, 301, 315, 327, 345, 382, 387, 395, 396, 401, 402, 431, 443, 448, 459, 476, 486, 509, 512, 538, 568, 573, 574, 601, 651, 670, 706, 715, 731, 757, 776, 799, 822, 847, 849, 855, 907, 930, 999, 1004, 1019, 1032, 1041, 1045, 1102, 1115, 1132, 1132, 1139, 1152]}, "(ζ, ζ, ζ)": {"ζ = 0": [0, 0, 0, 131, 131, 131, 164, 165, 166, 168, 179, 189, 190, 204, 251, 257, 257, 259, 266, 267, 273, 290, 362, 364, 364, 387, 391, 400, 401, 407, 426, 435, 436, 441, 503, 503, 503, 560, 561, 567, 574, 574, 603, 651, 652, 714, 724, 724, 725, 758, 759, 846, 847, 867, 895, 896, 911, 978, 1026, 1027, 1035, 1035, 1035, 1113, 1115, 1132, 1132, 1133, 1145], "ζ = 1/2*": [118, 121, 121, 122, 123, 143, 143, 144, 170, 170, 183, 189, 189, 189, 239, 241, 245, 281, 281, 282, 284, 284, 295, 373, 388, 388, 395, 397, 397, 399, 441, 441, 442, 499, 499, 501, 506, 506, 508, 520, 572, 573, 651, 651, 652, 714, 716, 716, 778, 778, 779, 849, 849, 849, 852, 852, 963, 1007, 1007, 1008, 1025, 1046, 1046, 1115, 1116, 1116, 1140, 1140, 1140], "ζ = 1": [126, 127, 127, 140, 140, 141, 158, 158, 162, 171, 173, 188, 188, 190, 258, 258, 264, 266, 299, 300, 329, 329, 331, 345, 348, 348, 389, 389, 394, 396, 396, 399, 468, 469, 469, 469, 525, 526, 539, 540, 540, 604, 605, 605, 700, 702, 707, 788, 788, 788, 805, 805, 805, 863, 889, 891, 891, 1011, 1012, 1012, 1040, 1041, 1041, 1082, 1120, 1121, 1151, 1151, 1151]}}, "density_of_states": {"bin_width_cm-1": 100, "percent_of_modes": [2, 18, 11, 11, 11, 9, 4, 9, 7, 3, 8, 8]}, "mean_frequency_cm-1": 548, "mean_frequency_by_element_cm-1": {"Mn": 184, "P": 587, "O": 375, "N": 665}, "debye_temperature_of_the_mean_frequency_K": 1052, "widest_gap_cm-1": 36, "branch_groups": [{"branches": 57, "range_cm-1": [0, 963], "kinetic_energy_percent": {"N": 46, "P": 28, "Mn": 21}}, {"branches": 6, "range_cm-1": [978, 1046], "kinetic_energy_percent": {"N": 82, "P": 18}}, {"branches": 6, "range_cm-1": [1082, 1152], "kinetic_energy_percent": {"N": 84, "P": 16}}], "zero_point_energy_meV_per_atom": 102.0, "vibrational_free_energy_meV_per_atom": {"50 K": 102, "100 K": 101, "200 K": 96, "298 K": 85, "600 K": 23, "1000 K": -109}, "vibrational_entropy_J_per_K_mol_atoms": {"50 K": 0.5, "100 K": 2.6, "200 K": 8.0, "298 K": 13.1, "600 K": 25.8, "1000 K": 37.2}, "isochoric_heat_capacity_J_per_K_mol_atoms": {"50 K": 1.5, "100 K": 5.0, "200 K": 10.8, "298 K": 14.9, "600 K": 21.0, "1000 K": 23.3}, "isochoric_specific_heat_at_298_K_J_per_g_K": 0.58, "mean_on_site_force_constant_N_per_m": {"Mn": 134, "P": 777, "O": 139, "N": 449}, "rms_displacement_along_one_axis_at_298_K_Å": {"Mn": 0.078, "P": 0.055, "O": 0.076, "N": 0.069}, "rms_displacement_along_one_axis_at_0_K_Å": {"Mn": 0.044, "P": 0.037, "O": 0.056, "N": 0.051}}, "structure": {"cell": {"a": 8.143}, "sites": [["Mn", "8c", 0.1473, 0.1473, 0.1473], ["P", "12d", 0.25, 0.5, 0], ["O", "2a", 0, 0, 0], ["N", "24g", 0.1398, 0.1398, 0.4082]], "relaxed_in": "r²SCAN", "starting_structure": "a guess, made by putting other elements into another crystal's structure, and relaxing or resizing it with learned potentials"}, "ground_state": {"method": "r²SCAN", "program": "dft", "energy_above_hull_meV_per_atom": 0, "magnetic_order": "antiferromagnetic"}, "notes_on_the_results": {"notes": ["For the interpolation, each force constant, apart from the dipoles' part, which is summed by Ewald's method, is shared among its pair's periodic images, with weights that fall as the seventh power of their distance, and the shares are then adjusted to meet Born and Huang's conditions of rotational invariance and zero stress. That leaves the modes at the superlattice's own wavevectors as they were calculated.", "The zone's boundary is listed only where a wave doubles the cell. The softest mode there has 51% of its kinetic energy on Mn, 26% on P and 22% on N. Mn moves furthest.", "The forces are those of its calculated antiferromagnetic order at 0 K.", "The dispersion's lines are in the reciprocal axes of the conventional cell, and run from Γ up to the wave that doubles the primitive cell. A point with * is interpolated, which is least sure for the lowest branches, and can make a real mode imaginary, or an imaginary one real. At ζ = 0 the longitudinal modes have their shift for that direction. The moments make some equivalent directions unlike. Each line is only one of those, and its indices don't say which.", "The remaining notes are on the crystal's structure and ground state.", "In its magnetic order, a distortion strains the crystal by up to 0.4% and shifts atoms by up to 0.02 Å, which is averaged out in the structure that is given.", "Without a U, the gap in r²SCAN of a compound with moments on an open d shell can be several times too narrow."]}, "run_times": {"this_property": ["r²SCAN single point (23 atoms, 4×4×4 k-mesh, spin-polarised): 36 s on 4 vCPUs (AMD EPYC).", "r²SCAN single point, 87 runs (spin-polarised): from 16 s (23 atoms, 4×4×4 k-mesh) to 62 s (46 atoms, 32 k-points) on 16 vCPUs, summing to 49 min.", "PBEsol+U single point (23 atoms, 32 k-points, spin-polarised): 17 s on 4 vCPUs (AMD EPYC).", "PBEsol+U single point (23 atoms, 192 k-points, spin-polarised): 21 s on 16 vCPUs (AMD EPYC).", "PBEsol+U relaxation (23 atoms, 32 k-points, spin-polarised, 5 steps): 13 s on 16 vCPUs (AMD EPYC).", "PBEsol+U single point with band energies, 2 runs (23 atoms, 192 k-points, spin-polarised): 25 s (bands at 26 k-points) and 33 s (bands at 52 k-points) on 16 vCPUs (AMD EPYC).", "PBEsol+U DFPT permittivity and Born charges with their ground state (23 atoms, 32 k-points, further k-points of its own for the field's response, spin-polarised): 40 s on 16 vCPUs (AMD EPYC).", "phonopy, phonon spectrum and thermal properties from given force constants (23 atoms): 6 s on 4 vCPUs (AMD EPYC).", "phonopy, phonon spectrum and thermal properties from given force constants (23 atoms): 29 s on 1 vCPU (Intel Xeon).", "phonopy, phonon density of states from given force constants (23 atoms): 7 s on 1 vCPU (Intel Xeon).", "phonopy, phonon dispersion from given force constants (23 atoms): 1 s on 1 vCPU (Intel Xeon).", "Together these used 14 vCPU-hours."]}}